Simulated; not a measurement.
{"formula": "LaTi(PO4)2", "space_group": "C2", "property": "band gap", "method": {"name": "HSE06, without phonons or spin–orbit coupling", "program": "dft", "known_error": "In our tests on seven magnetic oxides of Ti or V, HSE06's gap was 0.9 to 2.2 eV wider than the measured one."}, "notes": ["Whether the gap is direct is judged in the zone of the magnetic cell, which is twice as large as the crystal's primitive cell and folds its bands.", "Excitations within a partly filled d shell can absorb light far below this gap.", "The remaining notes are on the crystal's structure and ground state.", "r²SCAN+U can choose the wrong magnetic order, or give one to a crystal that really has none.", "A U can give moments to a compound with one d electron that really has none, as it does the metal SrVO₃, and VO₂, whose ions really pair."], "values": {"band_gap_eV": 3.4, "gap_type": "indirect, but nearly direct", "least_direct_gap_eV": 3.43, "sizes_of_the_largest_moments_within_atomic_spheres_μB": {"Ti": 0.69}}, "structure": {"cell": {"a": 8.006, "b": 5.265, "c": 7.361, "beta": 93.81}, "sites": [["La", "2a", 0, 0, 0], ["Ti", "2b", 0, 0.9575, 0.5], ["P", "4c", 0.1325, 0.4532, 0.2735], ["O", "4c", 0.0076, 0.2316, 0.2935], ["O", "4c", 0.0427, 0.7129, 0.2741], ["O", "4c", 0.2026, 0.4109, 0.0858], ["O", "4c", 0.2371, 0.9418, 0.5677]], "relaxed_in": "r²SCAN+U (U = 1.4 eV on Ti)", "starting_structure": "a calculated one from the Alexandria database"}, "ground_state": {"method": "r²SCAN+U", "program": "dft", "energy_above_hull_meV_per_atom": 25, "band_gap_eV": 2.26, "magnetic_order": "antiferromagnetic"}, "run_times": {"this_property": ["HSE06 single point with band energies (24 atoms, 30 k-points, bands at 7 k-points, spin-polarised): 1.7 min on 16 vCPUs (AMD EPYC)."]}}